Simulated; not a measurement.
{"material": "amorphous SiO₂/largely crystalline HfO₂ with an oxide layer of 75% Sc and 25% Be", "family": "dipole layers between amorphous silica and largely crystalline hafnia", "design": {"dopant": "Be", "codopant": "Sc", "share": 75}, "added_cations_1e14_per_cm2": {"Be": 1.81, "Sc": 5.44}, "method": "Learned potentials made this structure. NEP89 quenched the two films, and PET-MAD relaxed them, and then, with every mass set to 25 u, melted the middle of the stack at 5000 K, held it at 3200 K for 4.5 ps, cooled it to 1400 K in 9 ps and then to 100 K, and relaxed it. r²SCAN at 500 eV (PAW, Γ point, dipole correction) then relaxed it for up to 12 steps, towards 0.12 eV/Å. Atoms tagged 0 stayed where the potentials put them, and those tagged 2 moved as one body. The undoped stacks' and crystalline oxides' values were calculated beforehand in the DFT code, with the same PAW files. A threshold shift is the vacuum step of a blank, which is the same stack with a layer of HfO₂, less this stack's.", "check_against_measurements": "This method missed its check: for six elements, differences between mean shifts were 0.32 V off, where 0.25 was allowed and predicting no change gives 0.44. That supports a large change's direction, and not its size. The other quantities are unchecked. No measured shift was compared for Be. Measured with Sc alone, in other stacks: −0.05 V for a whole film of its oxide, with fixed charge taken out (Adachi et al., ECS Transactions 11(4), 157, 2007).", "limits": "There is no silicon channel, gate metal or fixed charge, and the layer was put at the interface by hand. The potentials have no explicit long-range electrostatics. PET-MAD's energies favour large dipoles more than r²SCAN's do, so it probably exaggerates differences between layers. The slab's free faces can set its gap. The melt's height is fixed by an assumed volume for each oxide, which the added thickness mostly repeats.", "note": "This is one small glass. Its step scatters from glass to glass by 0.6 to 1.2 V, depending on the layer, so only the mean of many is a prediction. A state's shares are as the DFT code divides it among the atoms, and another division would give other shares.", "zero_of_the_shifts": "The blank only adds HfO₂ to HfO₂, which should shift nothing, yet its vacuum step lies 0.26 ± 0.05 V from that of the stack with no layer, for an unknown cause. So the zero of these shifts is unsure by about that much, and those from the blank were mostly more negative than the measured ones. This layer's mean shift is negative from the blank and positive from the stack with no layer, so the calculation doesn't show which way it moves a threshold.", "threshold_shift_of_all_cells_V": {"mean": -0.103, "standard_error": 0.061, "cells": 128, "mean_from_the_stack_with_no_layer": 0.162}, "r2SCAN": {"vacuum_step_hafnia_less_silica_eV": -1.82, "slab_gap_eV": 4.058, "highest_filled_state_shares": {"Si": 0.02, "O": 0.94, "Hf": 0.02, "Be": 0.0, "Sc": 0.01}, "lowest_empty_state_shares": {"Si": 0.0, "O": 0.39, "Hf": 0.61, "Be": 0.0, "Sc": 0.0}, "threshold_shift_V": 0.22, "largest_force_left_eV_per_angstrom": 0.127, "dopants": {"Be": {"effective_coordination_number": 2.96, "oxygen_bond_angstrom": 1.555, "share_of_its_oxygens_on_Si": 0.33, "share_of_its_oxygens_on_Hf": 0.5}, "Sc": {"effective_coordination_number": 4.6, "oxygen_bond_angstrom": 2.046, "share_of_its_oxygens_on_Si": 0.48, "share_of_its_oxygens_on_Hf": 0.52}}, "Si_O_Si_bridges": 42, "oxygens_on_one_Si": 12, "O_O_bonds": 0}, "structure_from_the_learned_potentials": {"cell_angstrom": [10.5, 10.5, 28.0], "elements": "Si Si Si Si O Si O O O O O O O O Si O Si O O O O Si Si O Si O Si Si O Si O Si O O Si O O Si Si O Si O O O Si O Si O O O O O O O O Si O O O Si O O O O O O Si O O O Si O O O O Hf Hf Hf O O Hf O Hf O Hf O O Hf O O Hf Hf O O Hf Hf O O Hf Hf O O O O Hf O O Hf O Hf O O Hf O O O O O O O Hf O O O O Hf Hf O O O O O Hf Hf O O O O O O O O Hf Hf O Be O Sc O O Sc Sc Sc O O Sc O O Sc O O Be O", "tags": "1011010101001010100110011001000000101001000111001101111100101101010111101222222221111221111221211111112211122121212122121112112122111222121222221111111111111111111", "positions_angstrom": [[3.993, 0.043, 11.331], [0.029, 0.477, 6.067], [5.988, 2.017, 11.664], [1.468, 0.868, 9.744], [0.359, 4.674, 5.428], [0.496, 2.482, 12.148], [9.82, 3.483, 7.45], [8.141, 5.101, 12.024], [0.684, 6.24, 7.638], [7.075, 0.893, 11.272], [0.181, 1.954, 5.416], [3.672, 9.9, 7.719], [2.428, 6.073, 10.959], [10.15, 7.222, 5.439], [4.655, 3.834, 9.389], [7.643, 7.976, 5.517], [10.39, 5.979, 9.007], [6.54, 6.491, 7.315], [8.519, 3.264, 5.147], [4.78, 10.183, 9.984], [4.149, 9.212, 12.28], [5.299, 6.483, 8.327], [2.772, 0.63, 7.118], [6.393, 2.761, 13.065], [8.106, 10.122, 11.337], [7.267, 3.893, 7.369], [9.726, 9.904, 8.588], [1.926, 4.562, 10.706], [4.418, 3.445, 7.818], [9.18, 8.419, 5.944], [9.658, 9.838, 5.268], [4.358, 3.107, 6.248], [4.987, 6.878, 5.236], [2.139, 1.494, 8.346], [9.439, 5.802, 15.427], [1.559, 10.446, 6.276], [6.474, 7.043, 13.86], [0.732, 6.16, 6.008], [6.57, 6.749, 5.727], [5.249, 7.974, 8.903], [3.713, 6.039, 5.899], [9.44, 8.628, 7.562], [3.912, 6.239, 7.503], [5.575, 2.9, 10.357], [4.084, 9.063, 9.034], [4.194, 1.789, 15.235], [8.556, 4.02, 8.324], [9.779, 0.637, 7.512], [4.632, 1.248, 12.155], [9.464, 3.045, 12.239], [2.232, 6.563, 5.506], [0.545, 1.854, 10.622], [5.355, 5.313, 9.44], [0.268, 7.25, 10.002], [8.411, 3.363, 9.762], [1.767, 7.525, 10.659], [7.074, 5.351, 5.076], [8.817, 5.601, 8.647], [0.757, 1.645, 13.53], [9.993, 3.36, 5.839], [0.565, 4.701, 9.796], [2.505, 0.397, 10.896], [3.708, 4.437, 5.551], [0.676, 10.015, 9.308], [3.584, 1.677, 6.159], [1.529, 3.749, 12.051], [7.146, 3.866, 5.745], [3.154, 3.796, 10.003], [2.784, 8.327, 9.676], [8.631, 9.906, 9.783], [2.87, 8.535, 13.195], [5.812, 2.971, 5.514], [9.404, 6.859, 14.238], [0.71, 6.67, 22.871], [7.714, 6.67, 22.864], [4.213, 0.051, 21.393], [5.963, 2.716, 22.494], [7.713, 0.053, 21.395], [5.963, 4.186, 21.101], [9.465, 6.715, 20.908], [9.462, 2.715, 22.5], [0.82, 2.682, 18.923], [4.567, 9.542, 17.301], [4.247, 5.601, 19.363], [0.267, 9.778, 17.51], [5.964, 6.714, 20.908], [9.464, 4.186, 21.11], [3.989, 3.469, 16.414], [9.053, 6.312, 16.955], [9.034, 8.807, 18.276], [5.893, 1.707, 18.734], [7.714, 5.301, 21.391], [7.709, 3.863, 22.921], [0.637, 5.492, 19.156], [0.713, 5.303, 21.396], [6.267, 1.522, 15.162], [9.374, 3.708, 17.614], [0.883, 0.102, 19.258], [7.512, 4.513, 17.349], [2.462, 1.422, 18.695], [2.046, 2.544, 16.628], [3.594, 7.289, 13.845], [2.46, 1.466, 20.911], [2.462, 9.439, 21.11], [9.29, 2.058, 18.88], [0.313, 10.302, 15.552], [4.273, 0.246, 19.227], [0.711, 0.053, 21.397], [5.965, 1.463, 20.911], [5.773, 6.852, 18.781], [2.459, 6.717, 20.913], [7.417, 3.024, 18.922], [4.213, 5.302, 21.392], [8.108, 4.795, 15.294], [4.215, 6.668, 22.866], [4.107, 2.689, 18.437], [9.462, 9.438, 21.105], [4.214, 3.861, 22.919], [8.252, 2.074, 14.861], [5.964, 9.435, 21.104], [0.865, 4.051, 17.327], [7.614, 0.375, 19.288], [7.691, 5.83, 19.135], [0.712, 1.421, 22.871], [6.102, 3.128, 16.688], [9.61, 6.935, 18.75], [2.463, 2.715, 22.497], [6.895, 10.377, 14.336], [7.711, 9.112, 22.921], [0.71, 9.113, 22.922], [2.574, 10.455, 17.153], [6.004, 5.923, 17.049], [2.492, 6.516, 18.731], [2.462, 7.966, 22.498], [4.214, 9.11, 22.92], [0.713, 3.863, 22.924], [5.96, 0.573, 17.033], [7.713, 1.42, 22.87], [3.923, 7.828, 18.176], [4.212, 1.419, 22.866], [2.463, 4.188, 21.108], [9.462, 1.466, 20.914], [5.963, 7.964, 22.494], [9.462, 7.964, 22.494], [2.62, 5.086, 17.344], [7.655, 9.538, 18.481], [0.275, 4.921, 15.597], [2.112, 0.839, 15.12], [7.36, 8.762, 11.937], [9.472, 0.817, 17.459], [4.963, 6.553, 15.126], [8.092, 6.945, 12.747], [5.851, 8.911, 13.612], [1.685, 8.259, 12.101], [4.326, 4.744, 15.061], [9.489, 0.592, 14.212], [2.55, 9.762, 14.154], [9.28, 10.435, 12.395], [8.085, 3.675, 13.602], [6.341, 8.718, 18.294], [5.012, 8.692, 15.603], [8.73, 3.959, 11.103], [0.917, 7.828, 18.121]]}, "structure_after_r2SCAN": {"cell_angstrom": [10.5, 10.5, 28.0], "elements": "Si Si Si Si O Si O O O O O O O O Si O Si O O O O Si Si O Si O Si Si O Si O Si O O Si O O Si Si O Si O O O Si O Si O O O O O O O O Si O O O Si O O O O O O Si O O O Si O O O O Hf Hf Hf O O Hf O Hf O Hf O O Hf O O Hf Hf O O Hf Hf O O Hf Hf O O O O Hf O O Hf O Hf O O Hf O O O O O O O Hf O O O O Hf Hf O O O O O Hf Hf O O O O O O O O Hf Hf O Be O Sc O O Sc Sc Sc O O Sc O O Sc O O Be O", "tags": "1011010101001010100110011001000000101001000111001101111100101101010111101222222221111221111221211111112211122121212122121112112122111222121222221111111111111111111", "positions_angstrom": [[3.922, -0.023, 11.341], [0.029, 0.477, 6.067], [5.911, 2.037, 11.555], [1.436, 0.956, 9.753], [0.359, 4.674, 5.428], [0.381, 2.689, 12.043], [9.82, 3.483, 7.45], [7.931, 5.316, 11.741], [0.684, 6.24, 7.638], [7.122, 1.142, 11.049], [0.181, 1.954, 5.416], [3.672, 9.9, 7.719], [2.287, 6.255, 11.047], [10.15, 7.222, 5.439], [4.538, 3.9, 9.355], [7.643, 7.976, 5.517], [10.35, 6.055, 8.987], [6.54, 6.491, 7.315], [8.519, 3.264, 5.147], [4.73, 10.167, 9.997], [3.958, 9.073, 12.194], [5.299, 6.483, 8.327], [2.772, 0.63, 7.118], [6.232, 2.933, 12.87], [8.09, 10.345, 11.21], [7.267, 3.893, 7.369], [9.726, 9.904, 8.588], [1.859, 4.739, 10.723], [4.418, 3.445, 7.818], [9.18, 8.419, 5.944], [9.658, 9.838, 5.268], [4.358, 3.107, 6.248], [4.987, 6.878, 5.236], [2.139, 1.494, 8.346], [9.214, 6.236, 14.977], [1.559, 10.446, 6.276], [6.088, 7.399, 13.52], [0.732, 6.16, 6.008], [6.57, 6.749, 5.727], [5.217, 7.96, 8.938], [3.713, 6.039, 5.899], [9.44, 8.628, 7.562], [3.912, 6.239, 7.503], [5.245, 2.823, 10.331], [4.053, 9.057, 9.03], [4.018, 2.126, 14.913], [8.556, 4.02, 8.324], [9.779, 0.637, 7.512], [4.856, 0.944, 12.249], [9.411, 3.376, 12.088], [2.232, 6.563, 5.506], [0.49, 1.978, 10.561], [5.367, 5.308, 9.436], [0.168, 7.378, 9.915], [8.319, 3.362, 9.732], [1.628, 7.68, 10.63], [7.074, 5.351, 5.076], [8.817, 5.601, 8.647], [0.518, 1.918, 13.452], [9.993, 3.36, 5.839], [0.467, 4.824, 9.867], [2.531, 0.614, 10.909], [3.708, 4.437, 5.551], [0.645, 10.079, 9.371], [3.584, 1.677, 6.159], [1.539, 3.847, 12.027], [7.146, 3.866, 5.745], [3.025, 4.048, 9.875], [2.711, 8.389, 9.643], [8.577, 9.961, 9.7], [2.562, 8.759, 13.15], [5.812, 2.971, 5.514], [9.114, 7.31, 13.811], [0.492, 7.151, 22.397], [7.495, 7.15, 22.39], [3.995, 0.532, 20.919], [5.744, 3.196, 22.02], [7.494, 0.534, 20.921], [5.744, 4.667, 20.627], [9.247, 7.195, 20.434], [9.244, 3.196, 22.026], [0.616, 3.165, 18.453], [4.342, 9.995, 16.893], [4.024, 6.048, 18.895], [0.068, 10.156, 17.117], [5.746, 7.194, 20.434], [9.245, 4.667, 20.636], [3.802, 3.86, 15.947], [8.875, 6.724, 16.515], [8.794, 9.224, 17.828], [5.697, 2.179, 18.295], [7.495, 5.782, 20.916], [7.49, 4.344, 22.447], [0.431, 5.922, 18.669], [0.495, 5.784, 20.922], [6.143, 1.876, 14.843], [9.173, 4.101, 17.112], [0.602, 0.631, 18.817], [7.319, 4.922, 16.924], [2.245, 1.906, 18.243], [1.839, 2.971, 16.2], [2.865, 7.536, 14.093], [2.241, 1.947, 20.437], [2.243, 9.92, 20.636], [9.125, 2.448, 18.367], [0.182, 10.438, 15.185], [4.058, 0.706, 18.778], [0.492, 0.534, 20.922], [5.746, 1.944, 20.436], [5.558, 7.285, 18.316], [2.241, 7.198, 20.438], [7.255, 3.454, 18.491], [3.994, 5.782, 20.918], [7.866, 5.25, 14.871], [3.996, 7.149, 22.392], [3.896, 3.145, 18.001], [9.244, 9.918, 20.63], [3.995, 4.342, 22.445], [8.079, 2.5, 14.674], [5.745, 9.916, 20.63], [0.655, 4.503, 16.827], [7.428, 0.816, 18.815], [7.478, 6.268, 18.676], [0.494, 1.901, 22.397], [5.909, 3.506, 16.303], [9.394, 7.372, 18.303], [2.244, 3.196, 22.022], [7.034, 10.712, 14.21], [7.493, 9.592, 22.447], [0.491, 9.594, 22.448], [2.346, 10.879, 16.786], [5.774, 6.313, 16.615], [2.284, 6.934, 18.241], [2.243, 8.446, 22.024], [3.995, 9.591, 22.446], [0.495, 4.344, 22.45], [5.791, 0.96, 16.679], [7.495, 1.901, 22.396], [3.713, 8.235, 17.657], [3.994, 1.9, 22.391], [2.244, 4.668, 20.633], [9.244, 1.947, 20.44], [5.745, 8.444, 22.02], [9.243, 8.445, 22.02], [2.422, 5.539, 16.825], [7.424, 9.981, 18.001], [0.039, 5.333, 15.086], [1.926, 1.212, 14.792], [7.226, 9.065, 11.781], [9.281, 1.228, 16.903], [4.615, 6.929, 14.821], [7.715, 7.167, 12.426], [5.811, 9.366, 13.394], [1.427, 8.514, 11.992], [4.257, 5.051, 14.554], [9.196, 0.816, 14.132], [2.469, 10.223, 13.77], [9.228, 10.694, 12.272], [7.931, 3.966, 13.338], [6.11, 9.153, 17.87], [4.826, 9.187, 15.178], [8.653, 4.174, 10.942], [0.707, 8.267, 17.746]]}, "run_times": ["melt and quench of 2 cells with the learned potential PET-MAD, 64 runs (163 atoms): 2,626 to 5,977 s each on 4 vCPUs (AMD EPYC, Intel Xeon).", "r²SCAN relaxation, 128 runs (163 atoms): 97 to 1,027 s each on 16 vCPUs (AMD EPYC, Intel Xeon).", "HSE06 single point, 4 runs (163 atoms): 608 to 987 s each on 16 vCPUs (AMD EPYC, Intel Xeon)."]}